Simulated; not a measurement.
{"series": "Bi on Si in SiGe", "what_changes": "the dopant's concentration, and with it the shape of its ordered array", "about": "These values are gathered from the members' own records, and the series may have further members that aren't given here. A pair of members is compared in the methods that have both. The methods disagree on it if two put it in opposite orders, each by more than any stated margin, and it's otherwise too close to tell if one is within that margin. Signs are counted likewise. A percentage is null where the mean size is within the margin. Agreement between methods doesn't show that they're right.", "quantities": [{"quantity": "free electrons for each dopant, with holes negative", "methods_and_checks": ["Plane-wave PAW calculations in VASP 6.6.1 (our patched build) of ordered supercells with the undoped lattice, on r²SCAN's structures (with rVV10 in a layered host), with no spin–orbit coupling. Our own script unfolds their bands onto the host's."], "members": [{"member": "0.926% of the Si sites (2.2×10²⁰ cm⁻³)", "note": "In r²SCAN, TASK and LAK its effect on the Fermi level is uncertain.", "r²SCAN": 1.0, "TASK": 1.0, "LAK": 1.0}, {"member": "1.56% of the Si sites (3.7×10²⁰ cm⁻³)", "note": "In TASK and LAK it mixes so much with the band that its mass is rough.", "HSE06": 1.0, "r²SCAN": 1.0, "TASK": 1.0, "LAK": 1.0}, {"member": "3.12% of the Si sites (7.3×10²⁰ cm⁻³)", "note": "In HSE06, r²SCAN, TASK and LAK its effect on the Fermi level is uncertain. In HSE06, r²SCAN, TASK and LAK it mixes so much with the band that its mass is rough.", "HSE06": 1.0, "r²SCAN": 1.0, "TASK": 1.0, "LAK": 1.0}, {"member": "3.7% of the Si sites (8.7×10²⁰ cm⁻³)", "note": "In HSE06, r²SCAN, TASK and LAK its effect on the Fermi level is uncertain.", "HSE06": 1.0, "r²SCAN": 1.0, "TASK": 1.0, "LAK": 1.0}, {"member": "6.25% of the Si sites (1.5×10²¹ cm⁻³)", "note": "In LAK it mixes so much with the band that its mass is rough.", "HSE06": 1.0, "r²SCAN": 1.0, "TASK": 1.0, "LAK": 1.0}], "agreement": {"margin": 0.15, "all methods": {"on_each_member's_sign": {"agree": 5, "disagree": 0}, "on_each_pair's_order": {"agree": 0, "disagree": 0, "too_close_to_tell": 10}}, "TASK against r²SCAN": {"on_each_member's_sign": {"agree": 5, "disagree": 0}, "on_each_pair's_order": {"agree": 0, "disagree": 0, "too_close_to_tell": 10}, "mean_difference": 0.0, "mean_absolute_difference_as_percent_of_the_mean_size": 0.0, "mean_absolute_difference_in_changes_between_members_as_percent_of_their_mean_size": null}, "LAK against r²SCAN": {"on_each_member's_sign": {"agree": 5, "disagree": 0}, "on_each_pair's_order": {"agree": 0, "disagree": 0, "too_close_to_tell": 10}, "mean_difference": 0.0, "mean_absolute_difference_as_percent_of_the_mean_size": 0.0, "mean_absolute_difference_in_changes_between_members_as_percent_of_their_mean_size": null}, "HSE06 against r²SCAN": {"on_each_member's_sign": {"agree": 4, "disagree": 0}, "on_each_pair's_order": {"agree": 0, "disagree": 0, "too_close_to_tell": 6}, "mean_difference": 0.0, "mean_absolute_difference_as_percent_of_the_mean_size": 0.0, "mean_absolute_difference_in_changes_between_members_as_percent_of_their_mean_size": null}}}, {"quantity": "the change in the gap between the host's band edges, at the undoped lattice, in eV", "methods_and_checks": ["Plane-wave PAW calculations in VASP 6.6.1 (our patched build) of ordered supercells with the undoped lattice, on r²SCAN's structures (with rVV10 in a layered host), with no spin–orbit coupling. Our own script unfolds their bands onto the host's. None of these functionals has the carriers' dynamical screening, which narrows a real doped crystal's gap, and only the hybrid has part of their exchange. The gap's narrowing by carriers missed our check: for Si in β-Ga₂O₃ and Zn in GaAs, HSE06 gave only about 12% of that inferred from measurements, and the meta-GGAs about 5%. For 11 isovalent dopants in tetrahedral hosts and In₂O₃, HSE06's change of gap, with the lattice free, always had the measured sign, and a median error of 0.02 eV, or 18% (15 to 34% in the meta-GGAs). It missed our check on the differences between one host's dopants. The array's shape matters. For 147 dopants in two shapes of cell, scaled to one concentration, r²SCAN's change of gap differed by a median of 0.012 eV (28% of it), and for one in ten by over 0.04 eV, or more than its own size. The edges are the host's own, at Γ and at 0.83 of the way from Γ to X, and each is the mean of any states that the dopant splits, at one k-point of the cell. Its own states, a split-off one or another valley may lie further into the gap."], "members": [{"member": "0.926% of the Si sites (2.2×10²⁰ cm⁻³)", "note": "In r²SCAN, TASK and LAK its effect on the Fermi level is uncertain.", "r²SCAN": -0.017, "TASK": -0.027, "LAK": -0.023}, {"member": "1.56% of the Si sites (3.7×10²⁰ cm⁻³)", "note": "In TASK and LAK it mixes so much with the band that its mass is rough.", "HSE06": -0.04, "r²SCAN": -0.027, "TASK": -0.045, "LAK": -0.037}, {"member": "3.12% of the Si sites (7.3×10²⁰ cm⁻³)", "note": "In HSE06, r²SCAN, TASK and LAK its effect on the Fermi level is uncertain. In HSE06, r²SCAN, TASK and LAK it mixes so much with the band that its mass is rough.", "HSE06": -0.074, "r²SCAN": -0.051, "TASK": -0.086, "LAK": -0.071}, {"member": "3.7% of the Si sites (8.7×10²⁰ cm⁻³)", "note": "In HSE06, r²SCAN, TASK and LAK its effect on the Fermi level is uncertain.", "HSE06": -0.08, "r²SCAN": -0.05, "TASK": -0.084, "LAK": -0.072}, {"member": "6.25% of the Si sites (1.5×10²¹ cm⁻³)", "note": "In LAK it mixes so much with the band that its mass is rough.", "HSE06": -0.14, "r²SCAN": -0.089, "TASK": -0.14, "LAK": -0.123}], "agreement": {"margin": 0.01, "all methods": {"on_each_member's_sign": {"agree": 5, "disagree": 0}, "on_each_pair's_order": {"agree": 8, "disagree": 0, "too_close_to_tell": 2}}, "TASK against r²SCAN": {"on_each_member's_sign": {"agree": 5, "disagree": 0}, "on_each_pair's_order": {"agree": 8, "disagree": 0, "too_close_to_tell": 2}, "mean_difference": -0.0296, "mean_absolute_difference_as_percent_of_the_mean_size": 63.2, "mean_absolute_difference_in_changes_between_members_as_percent_of_their_mean_size": 58.9}, "LAK against r²SCAN": {"on_each_member's_sign": {"agree": 5, "disagree": 0}, "on_each_pair's_order": {"agree": 8, "disagree": 0, "too_close_to_tell": 2}, "mean_difference": -0.0184, "mean_absolute_difference_as_percent_of_the_mean_size": 39.3, "mean_absolute_difference_in_changes_between_members_as_percent_of_their_mean_size": 40.5}, "HSE06 against r²SCAN": {"on_each_member's_sign": {"agree": 4, "disagree": 0}, "on_each_pair's_order": {"agree": 5, "disagree": 0, "too_close_to_tell": 1}, "mean_difference": -0.0293, "mean_absolute_difference_as_percent_of_the_mean_size": 53.9, "mean_absolute_difference_in_changes_between_members_as_percent_of_their_mean_size": 64.7}}}, {"quantity": "the change in the gap once the lattice is free, in eV", "methods_and_checks": ["Plane-wave PAW calculations in VASP 6.6.1 (our patched build) of ordered supercells with the undoped lattice, on r²SCAN's structures (with rVV10 in a layered host), with no spin–orbit coupling. Our own script unfolds their bands onto the host's. None of these functionals has the carriers' dynamical screening, which narrows a real doped crystal's gap, and only the hybrid has part of their exchange. The gap's narrowing by carriers missed our check: for Si in β-Ga₂O₃ and Zn in GaAs, HSE06 gave only about 12% of that inferred from measurements, and the meta-GGAs about 5%. For 11 isovalent dopants in tetrahedral hosts and In₂O₃, HSE06's change of gap, with the lattice free, always had the measured sign, and a median error of 0.02 eV, or 18% (15 to 34% in the meta-GGAs). It missed our check on the differences between one host's dopants. The array's shape matters. For 147 dopants in two shapes of cell, scaled to one concentration, r²SCAN's change of gap differed by a median of 0.012 eV (28% of it), and for one in ten by over 0.04 eV, or more than its own size. The edges are the host's own, at Γ and at 0.83 of the way from Γ to X, and each is the mean of any states that the dopant splits, at one k-point of the cell. Its own states, a split-off one or another valley may lie further into the gap. To that is added the undoped host's change of gap, in r²SCAN, under the strain that would free the doped cell."], "members": [{"member": "0.926% of the Si sites (2.2×10²⁰ cm⁻³)", "note": "In r²SCAN, TASK and LAK its effect on the Fermi level is uncertain.", "r²SCAN": -0.012, "TASK": -0.022, "LAK": -0.018}, {"member": "1.56% of the Si sites (3.7×10²⁰ cm⁻³)", "note": "In TASK and LAK it mixes so much with the band that its mass is rough.", "HSE06": -0.031, "r²SCAN": -0.018, "TASK": -0.036, "LAK": -0.028}, {"member": "3.12% of the Si sites (7.3×10²⁰ cm⁻³)", "note": "In HSE06, r²SCAN, TASK and LAK its effect on the Fermi level is uncertain. In HSE06, r²SCAN, TASK and LAK it mixes so much with the band that its mass is rough.", "HSE06": -0.056, "r²SCAN": -0.033, "TASK": -0.068, "LAK": -0.053}, {"member": "3.7% of the Si sites (8.7×10²⁰ cm⁻³)", "note": "In HSE06, r²SCAN, TASK and LAK its effect on the Fermi level is uncertain.", "HSE06": -0.058, "r²SCAN": -0.028, "TASK": -0.063, "LAK": -0.05}, {"member": "6.25% of the Si sites (1.5×10²¹ cm⁻³)", "note": "In LAK it mixes so much with the band that its mass is rough.", "HSE06": -0.103, "r²SCAN": -0.053, "TASK": -0.103, "LAK": -0.087}], "agreement": {"margin": 0.01, "all methods": {"on_each_member's_sign": {"agree": 5, "disagree": 0}, "on_each_pair's_order": {"agree": 7, "disagree": 0, "too_close_to_tell": 3}}, "TASK against r²SCAN": {"on_each_member's_sign": {"agree": 5, "disagree": 0}, "on_each_pair's_order": {"agree": 7, "disagree": 0, "too_close_to_tell": 3}, "mean_difference": -0.0296, "mean_absolute_difference_as_percent_of_the_mean_size": 102.8, "mean_absolute_difference_in_changes_between_members_as_percent_of_their_mean_size": 100.0}, "LAK against r²SCAN": {"on_each_member's_sign": {"agree": 5, "disagree": 0}, "on_each_pair's_order": {"agree": 7, "disagree": 0, "too_close_to_tell": 3}, "mean_difference": -0.0184, "mean_absolute_difference_as_percent_of_the_mean_size": 63.9, "mean_absolute_difference_in_changes_between_members_as_percent_of_their_mean_size": 70.1}, "HSE06 against r²SCAN": {"on_each_member's_sign": {"agree": 4, "disagree": 0}, "on_each_pair's_order": {"agree": 4, "disagree": 0, "too_close_to_tell": 2}, "mean_difference": -0.029, "mean_absolute_difference_as_percent_of_the_mean_size": 87.9, "mean_absolute_difference_in_changes_between_members_as_percent_of_their_mean_size": 107.3}}}, {"quantity": "the Fermi level's depth into the conduction band, in eV", "methods_and_checks": ["Plane-wave PAW calculations in VASP 6.6.1 (our patched build) of ordered supercells with the undoped lattice, on r²SCAN's structures (with rVV10 in a layered host), with no spin–orbit coupling. Our own script unfolds their bands onto the host's. The rise of the absorption edge, or of the Fermi level over the valence edge, missed our check: for 10 donors in oxides and GaN, HSE06's was always above the measured one, by a median of 0.24 eV, or 82%, and the meta-GGAs' by 0.23 to 0.29 eV. It had the right order in 39 of the 41 pairs of one lab's samples that differ by over 0.05 eV. Between two shapes of cell, for 120 donors and acceptors in r²SCAN, the dopant's effect on the Fermi level differed by a median of 0.006 eV (2% of its depth), and for one in ten by over 0.04 eV (9%). Its effect on the mass differed by under 4% of the mass for nine in ten."], "members": [{"member": "0.926% of the Si sites (2.2×10²⁰ cm⁻³)", "note": "In r²SCAN, TASK and LAK its effect on the Fermi level is uncertain.", "r²SCAN": 0.111, "TASK": 0.129, "LAK": 0.125}, {"member": "1.56% of the Si sites (3.7×10²⁰ cm⁻³)", "note": "In TASK and LAK it mixes so much with the band that its mass is rough.", "HSE06": 0.137, "r²SCAN": 0.133, "TASK": 0.117, "LAK": 0.118}, {"member": "3.12% of the Si sites (7.3×10²⁰ cm⁻³)", "note": "In HSE06, r²SCAN, TASK and LAK its effect on the Fermi level is uncertain. In HSE06, r²SCAN, TASK and LAK it mixes so much with the band that its mass is rough.", "HSE06": 0.218, "r²SCAN": 0.211, "TASK": 0.222, "LAK": 0.211}, {"member": "3.7% of the Si sites (8.7×10²⁰ cm⁻³)", "note": "In HSE06, r²SCAN, TASK and LAK its effect on the Fermi level is uncertain.", "HSE06": 0.276, "r²SCAN": 0.265, "TASK": 0.279, "LAK": 0.26}, {"member": "6.25% of the Si sites (1.5×10²¹ cm⁻³)", "note": "In LAK it mixes so much with the band that its mass is rough.", "HSE06": 0.356, "r²SCAN": 0.339, "TASK": 0.365, "LAK": 0.322}], "agreement": {"margin": 0.03, "all methods": {"on_each_member's_sign": {"agree": 5, "disagree": 0}, "on_each_pair's_order": {"agree": 9, "disagree": 0, "too_close_to_tell": 1}}, "TASK against r²SCAN": {"on_each_member's_sign": {"agree": 5, "disagree": 0}, "on_each_pair's_order": {"agree": 9, "disagree": 0, "too_close_to_tell": 1}, "mean_difference": 0.0106, "mean_absolute_difference_as_percent_of_the_mean_size": 8.0, "mean_absolute_difference_in_changes_between_members_as_percent_of_their_mean_size": 15.5}, "LAK against r²SCAN": {"on_each_member's_sign": {"agree": 5, "disagree": 0}, "on_each_pair's_order": {"agree": 9, "disagree": 0, "too_close_to_tell": 1}, "mean_difference": -0.0046, "mean_absolute_difference_as_percent_of_the_mean_size": 4.8, "mean_absolute_difference_in_changes_between_members_as_percent_of_their_mean_size": 13.1}, "HSE06 against r²SCAN": {"on_each_member's_sign": {"agree": 4, "disagree": 0}, "on_each_pair's_order": {"agree": 6, "disagree": 0}, "mean_difference": 0.00975, "mean_absolute_difference_as_percent_of_the_mean_size": 4.1, "mean_absolute_difference_in_changes_between_members_as_percent_of_their_mean_size": 6.4}}}, {"quantity": "the electrons' optical mass, in free electron masses", "methods_and_checks": ["Plane-wave PAW calculations in VASP 6.6.1 (our patched build) of ordered supercells with the undoped lattice, on r²SCAN's structures (with rVV10 in a layered host), with no spin–orbit coupling. Our own script unfolds their bands onto the host's. The masses missed our check against measured plasma energies: for 10 pairs of host and dopant, HSE06's median error was 32%, and the meta-GGAs' 19 to 34%. In HSE06, Mo in In₂O₃ got no mass, and counts as a miss. P in Ge was within 1%, Sn in In₂O₃ about 10% too light, C in GaAs 45% too heavy, and Nb in SrTiO₃ 65% too light. Two labs' masses for Al in ZnO themselves differ by a factor of 1.8. Between two shapes of cell, for 120 donors and acceptors in r²SCAN, the dopant's effect on the Fermi level differed by a median of 0.006 eV (2% of its depth), and for one in ten by over 0.04 eV (9%). Its effect on the mass differed by under 4% of the mass for nine in ten."], "members": [{"member": "0.926% of the Si sites (2.2×10²⁰ cm⁻³)", "note": "In r²SCAN, TASK and LAK its effect on the Fermi level is uncertain.", "r²SCAN": 0.329, "TASK": 0.304, "LAK": 0.318}, {"member": "1.56% of the Si sites (3.7×10²⁰ cm⁻³)", "note": "In TASK and LAK it mixes so much with the band that its mass is rough.", "HSE06": 0.337, "r²SCAN": 0.346, "TASK": 0.346, "LAK": 0.36}, {"member": "3.12% of the Si sites (7.3×10²⁰ cm⁻³)", "note": "In HSE06, r²SCAN, TASK and LAK its effect on the Fermi level is uncertain. In HSE06, r²SCAN, TASK and LAK it mixes so much with the band that its mass is rough.", "HSE06": 0.378, "r²SCAN": 0.393, "TASK": 0.383, "LAK": 0.401}, {"member": "3.7% of the Si sites (8.7×10²⁰ cm⁻³)", "note": "In HSE06, r²SCAN, TASK and LAK its effect on the Fermi level is uncertain.", "HSE06": 0.373, "r²SCAN": 0.388, "TASK": 0.38, "LAK": 0.404}, {"member": "6.25% of the Si sites (1.5×10²¹ cm⁻³)", "note": "In LAK it mixes so much with the band that its mass is rough.", "HSE06": 0.378, "r²SCAN": 0.398, "TASK": 0.385, "LAK": 0.415}], "agreement": {"margin": 0.03, "all methods": {"on_each_member's_sign": {"agree": 5, "disagree": 0}, "on_each_pair's_order": {"agree": 6, "disagree": 0, "too_close_to_tell": 4}}, "TASK against r²SCAN": {"on_each_member's_sign": {"agree": 5, "disagree": 0}, "on_each_pair's_order": {"agree": 6, "disagree": 0, "too_close_to_tell": 4}, "mean_difference": -0.0112, "mean_absolute_difference_as_percent_of_the_mean_size": 3.0, "mean_absolute_difference_in_changes_between_members_as_percent_of_their_mean_size": 29.7}, "LAK against r²SCAN": {"on_each_member's_sign": {"agree": 5, "disagree": 0}, "on_each_pair's_order": {"agree": 6, "disagree": 0, "too_close_to_tell": 4}, "mean_difference": 0.0088, "mean_absolute_difference_as_percent_of_the_mean_size": 3.6, "mean_absolute_difference_in_changes_between_members_as_percent_of_their_mean_size": 34.6}, "HSE06 against r²SCAN": {"on_each_member's_sign": {"agree": 4, "disagree": 0}, "on_each_pair's_order": {"agree": 3, "disagree": 0, "too_close_to_tell": 3}, "mean_difference": -0.0147, "mean_absolute_difference_as_percent_of_the_mean_size": 3.9, "mean_absolute_difference_in_changes_between_members_as_percent_of_their_mean_size": null}}}, {"quantity": "the electrons' optical mass over that of the undoped host's rigid bands with as many, less one, in %", "methods_and_checks": ["Plane-wave PAW calculations in VASP 6.6.1 (our patched build) of ordered supercells with the undoped lattice, on r²SCAN's structures (with rVV10 in a layered host), with no spin–orbit coupling. Our own script unfolds their bands onto the host's. Between two shapes of cell, for 120 donors and acceptors in r²SCAN, the dopant's effect on the Fermi level differed by a median of 0.006 eV (2% of its depth), and for one in ten by over 0.04 eV (9%). Its effect on the mass differed by under 4% of the mass for nine in ten."], "members": [{"member": "0.926% of the Si sites (2.2×10²⁰ cm⁻³)", "note": "In r²SCAN, TASK and LAK its effect on the Fermi level is uncertain.", "r²SCAN": 5.0, "TASK": 0.0, "LAK": 0.0}, {"member": "1.56% of the Si sites (3.7×10²⁰ cm⁻³)", "note": "In TASK and LAK it mixes so much with the band that its mass is rough.", "HSE06": 4.0, "r²SCAN": 5.0, "TASK": 8.0, "LAK": 8.0}, {"member": "3.12% of the Si sites (7.3×10²⁰ cm⁻³)", "note": "In HSE06, r²SCAN, TASK and LAK its effect on the Fermi level is uncertain. In HSE06, r²SCAN, TASK and LAK it mixes so much with the band that its mass is rough.", "HSE06": 5.0, "r²SCAN": 7.0, "TASK": 9.0, "LAK": 7.0}, {"member": "3.7% of the Si sites (8.7×10²⁰ cm⁻³)", "note": "In HSE06, r²SCAN, TASK and LAK its effect on the Fermi level is uncertain.", "HSE06": 2.0, "r²SCAN": 4.0, "TASK": 6.0, "LAK": 6.0}, {"member": "6.25% of the Si sites (1.5×10²¹ cm⁻³)", "note": "In LAK it mixes so much with the band that its mass is rough.", "HSE06": 0.0, "r²SCAN": 2.0, "TASK": 1.0, "LAK": 3.0}], "agreement": {"margin": 8.0, "all methods": {"on_each_member's_sign": {"agree": 0, "disagree": 0, "too_close_to_tell": 5}, "on_each_pair's_order": {"agree": 0, "disagree": 0, "too_close_to_tell": 10}}, "TASK against r²SCAN": {"on_each_member's_sign": {"agree": 0, "disagree": 0, "too_close_to_tell": 5}, "on_each_pair's_order": {"agree": 0, "disagree": 0, "too_close_to_tell": 10}, "mean_difference": 0.2, "mean_absolute_difference_as_percent_of_the_mean_size": null, "mean_absolute_difference_in_changes_between_members_as_percent_of_their_mean_size": null}, "LAK against r²SCAN": {"on_each_member's_sign": {"agree": 0, "disagree": 0, "too_close_to_tell": 5}, "on_each_pair's_order": {"agree": 0, "disagree": 0, "too_close_to_tell": 10}, "mean_difference": 0.2, "mean_absolute_difference_as_percent_of_the_mean_size": null, "mean_absolute_difference_in_changes_between_members_as_percent_of_their_mean_size": null}, "HSE06 against r²SCAN": {"on_each_member's_sign": {"agree": 0, "disagree": 0, "too_close_to_tell": 4}, "on_each_pair's_order": {"agree": 0, "disagree": 0, "too_close_to_tell": 6}, "mean_difference": -1.75, "mean_absolute_difference_as_percent_of_the_mean_size": null, "mean_absolute_difference_in_changes_between_members_as_percent_of_their_mean_size": null}}}, {"quantity": "the lattice's mean linear strain over the dopants' density, in Å³", "methods_and_checks": [{"for": ["0.926% of the Si sites (2.2×10²⁰ cm⁻³)", "1.56% of the Si sites (3.7×10²⁰ cm⁻³)", "3.12% of the Si sites (7.3×10²⁰ cm⁻³)", "3.7% of the Si sites (8.7×10²⁰ cm⁻³)"], "about": "r²SCAN in VASP 6.6.1 (our patched build): the stress of an ordered supercell, relaxed at the undoped lattice, over the host's stiffness. Against measured lattices, for 17 dopants in Si, Ge, diamond, GaAs, GaSb and two oxides, the median error in the strain over the dopants' density was 0.25 Å³, or 9%, with every sign right, which passed our check. In those oxides, Nb's in SrTiO₃ was 1% too large, and Sn's in In₂O₃ 37% too small. It has no layered host."}, {"for": ["6.25% of the Si sites (1.5×10²¹ cm⁻³)"], "about": "r²SCAN in VASP 6.6.1 (our patched build): the stress of an ordered supercell, relaxed at the undoped lattice, over the host's stiffness. Against measured lattices, for 17 dopants in Si, Ge, diamond, GaAs, GaSb and two oxides, the median error in the strain over the dopants' density was 0.25 Å³, or 9%, with every sign right, which passed our check. In those oxides, Nb's in SrTiO₃ was 1% too large, and Sn's in In₂O₃ 37% too small. It has no layered host. "}], "members": [{"member": "0.926% of the Si sites (2.2×10²⁰ cm⁻³)", "note": "In r²SCAN, TASK and LAK its effect on the Fermi level is uncertain.", "r²SCAN": 5.04}, {"member": "1.56% of the Si sites (3.7×10²⁰ cm⁻³)", "note": "In TASK and LAK it mixes so much with the band that its mass is rough.", "r²SCAN": 5.24}, {"member": "3.12% of the Si sites (7.3×10²⁰ cm⁻³)", "note": "In HSE06, r²SCAN, TASK and LAK its effect on the Fermi level is uncertain. In HSE06, r²SCAN, TASK and LAK it mixes so much with the band that its mass is rough.", "r²SCAN": 5.27}, {"member": "3.7% of the Si sites (8.7×10²⁰ cm⁻³)", "note": "In HSE06, r²SCAN, TASK and LAK its effect on the Fermi level is uncertain.", "r²SCAN": 5.39}, {"member": "6.25% of the Si sites (1.5×10²¹ cm⁻³)", "note": "In LAK it mixes so much with the band that its mass is rough.", "r²SCAN": 5.37}]}]}